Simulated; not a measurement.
{"material": "amorphous Si₅₁Y₃₅Al₁₄ oxide", "family": "silicate, aluminate and oxynitride glasses", "design": {"Al": 14, "Mg": 0, "Sr": 0, "La": 0, "Y": 35, "Sc": 0, "Ta": 0, "Ti": 0, "nitrogen": 0}, "nominal_atomic_percent": {"Si": 18.51, "Y": 12.7, "Al": 5.08, "O": 63.7}, "method": "A learned potential (a NEP fitted to r²SCAN) cooled 16 melts of about 400 atoms from 3780 K at 7 K/ps in LAMMPS. Anions were kept from pairing in the melts, and any percentage of N in the name is of the anions. The densities and neighbours are the potential's, at 300 K, over the 16 that stayed amorphous. The mean coordination counts the anions around a cation, which lie within 2.4 Å of Al, 2.1 Å of Si and 3 Å of Y. The neighbours are counted in the same way. The rest are means over small cells, which the potential quenched faster. r²SCAN in the DFT code relaxed the atoms without spin, in a cell whose volume the potential had set, and HSE06 was run on the result. A gap lies between a cell's highest filled and lowest empty levels at Γ, so tail and defect states count. The formation energy is from the elements' crystals and O₂ and N₂ molecules, with no correction. The quench is many orders of magnitude faster than any real melt's, and the glass has no hydrogen or pores, so a deposited film may be denser or lighter. This composition may crystallise or unmix when it is really melted.", "check_against_measurements": {"summary": "This method's density was compared with 56 measurements on bulk silicate, aluminate and oxynitride glasses, of which 23 were new after the potential's last refit. It was 4% low on average and 11% low at worst, in the only glass with Ta, and a change between two glasses was off by 3.7% (root mean square). Only one glass had Ti, and every one with nitrogen also had Mg, Sr, Sc, Y or La. The number density is the same quantity over the known mean mass, so it has the same errors. No deposited film was compared, and nor was any gap, formation energy or coordination number.", "properties": {"density": {"bar": "met", "least_change_taken_as_resolved": "8%"}, "number density": {"bar": "met", "least_change_taken_as_resolved": "8%"}}}, "density_g_per_cm3": {"mean": 3.431, "standard_error": 0.011}, "atoms_per_nm3": {"mean": 73.629, "standard_error": 0.224}, "mean_coordination": {"mean": 4.911, "standard_error": 0.01}, "formation_energy_ev_per_atom": {"mean": -3.261, "standard_error": 0.005}, "r2scan_gap_ev": {"mean": 4.609, "standard_error": 0.122}, "hse06_gap_ev": {"mean": 5.69, "standard_error": 0.128}, "each_glass_density_g_per_cm3": [3.403, 3.396, 3.367, 3.343, 3.406, 3.408, 3.422, 3.495, 3.426, 3.456, 3.42, 3.488, 3.485, 3.471, 3.449, 3.455], "neighbours": {"Al": {"O": {"number": 4.2, "distance_angstrom": 1.791}}, "Si": {"O": {"number": 4.004, "distance_angstrom": 1.634}}, "Y": {"O": {"number": 6.517, "distance_angstrom": 2.368}}}, "small_cells": {"asked": 6, "relaxed": 6, "with_hse06": 6, "whose_relaxation_ended_early": 0, "with_crystalline_order": 0}, "run_times": ["a learned potential's quench at 7 K/ps in LAMMPS, 4 melts to a run, 4 runs (397 to 402 atoms): 2,849 to 4,472 s each on 4 vCPUs (AMD EPYC, Intel Xeon).", "a learned potential's quench of 6 small cells in LAMMPS (80 atoms): 160 s on 4 vCPUs (Intel Xeon).", "r²SCAN relaxation, 6 runs (77 to 80 atoms): 23 to 63 s each on 16 vCPUs (AMD EPYC, Intel Xeon).", "r²SCAN single point, 6 runs (77 to 80 atoms): 6 to 10 s each on 16 vCPUs (AMD EPYC, Intel Xeon).", "HSE06 single point, 6 runs (77 to 80 atoms): 12 to 24 s each on 16 vCPUs (AMD EPYC, Intel Xeon)."]}